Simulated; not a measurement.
{"formula": "Sc5Mg2Cu2In", "space_group": "P4/mbm", "property": "electric field gradients and quadrupole couplings", "method": {"name": "r²SCAN", "program": "dft", "known_error": "In our tests on 74 crystals, 83 quadrupole couplings of various elements lay typically 10% from the measured ones, and within 25% four times in five, though small ones can be far off."}, "notes": ["The gradients are for atoms at rest. Vzz is the tensor's principal value of largest size. A coupling is the size of eQVzz/h, for the isotope's tabulated quadrupole moment Q (Stone, IAEA, INDC(NDS)-0833, 2021). A site's number counts its element's sites in the structure's order.", "Spin–orbit coupling is left out, which can move the gradients at and beside In. In our tests it moved some heavy elements' by next to nothing, and Bi's in Bi₂Se₃ by over half."], "caution": "Some of these results are doubtful; see the notes after them.", "structure": {"cell": {"a": 11.259, "c": 3.433}, "sites": [["Sc", "2c", 0, 0.5, 0.5], ["Sc", "8j", 0.0706, 0.2089, 0.5], ["Mg", "4g", 0.1739, 0.6739, 0], ["Cu", "4g", 0.3739, 0.8739, 0], ["In", "2a", 0, 0, 0]], "relaxed_in": "r²SCAN", "starting_structure": "a calculated one from the Alexandria database"}, "values": {"sites": {"Sc1": {"Vzz_1e21_V_per_m2": -4.0, "asymmetry": 0.87, "isotope": "45Sc", "quadrupole_coupling_size_MHz": 21.3, "highest_NQR_line_MHz": 4.19}, "Sc2": {"Vzz_1e21_V_per_m2": -3.17, "asymmetry": 0.85, "isotope": "45Sc", "quadrupole_coupling_size_MHz": 16.9, "highest_NQR_line_MHz": 3.33}, "Mg": {"Vzz_1e21_V_per_m2": 0.67, "asymmetry": 0.54, "isotope": "25Mg", "quadrupole_coupling_size_MHz": 3.23, "highest_NQR_line_MHz": 0.921}, "Cu": {"Vzz_1e21_V_per_m2": 2.13, "asymmetry": 0.97, "isotope": "63Cu", "quadrupole_coupling_size_MHz": 11.4, "highest_NQR_line_MHz": 6.51}, "In": {"Vzz_1e21_V_per_m2": 8.31, "asymmetry": 0.0, "isotope": "115In", "quadrupole_coupling_size_MHz": 155, "highest_NQR_line_MHz": 25.9}}}, "ground_state": {"method": "r²SCAN", "program": "dft", "energy_above_hull_meV_per_atom": 75, "magnetic_order": "none"}, "notes_on_the_results": {"notes": ["At Cu, a coarser mesh of k-points changes the gradient by 11%.", "By Löwdin's projections, Cu's d orbitals hold 9.65 electrons, and dxy + dx²−y² − (dxz + dyz)/2 − dz² is +0.02, with z along the axis of Vzz. These counts move charge from anions to cations, so they compare only between sites with like neighbours, and to about 0.03 electron. A positive imbalance makes Vzz more positive, but uneven p orbitals, which aren't counted, often outweigh it.", "At Sc1, Sc2, Mg and In, a coarser mesh of k-points may change the gradient by up to a quarter, or by 0.04 × 10²¹ V/m² where it is small.", "Where the asymmetry is near 1, Vzz's sign and axis say little."]}, "run_times": {"this_property": ["r²SCAN single point with electric field gradients, 2 runs (20 atoms): 12 s (416 k-points) and 30 s (224 k-points) on 16 vCPUs.", "r²SCAN single point (20 atoms, 256 k-points): 63 s on 16 vCPUs (Intel Xeon).", "Together these used 28 vCPU-minutes."]}}